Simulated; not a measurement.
{"formula": "Cs2SrCo3F12", "space_group": "C2/m", "property": "band gap", "method": {"name": "HSE06, without phonons or spin–orbit coupling", "program": "dft", "known_error": "In our tests on 44 magnetic insulators of 3d metals, HSE06 missed the measured gap, mostly an edge of absorption, by 0.7 eV on average, and was usually too wide."}, "notes": ["HSE06 can hold up moments and open a false gap in a compound that is really a metal, as many with one d electron or a mixed valence are.", "Coordinates of k are in the reciprocal axes of the conventional cell.", "The remaining notes are on the crystal's structure and ground state.", "r²SCAN+U can choose the wrong magnetic order, or give one to a crystal that really has none.", "With a U, an order of the d orbitals can distort a crystal far more than it really does."], "caution": "The crystal's structure or ground state is in some doubt; see the notes after the results.", "values": {"band_gap_eV": 1.5, "gap_type": "direct", "valence_top_at": "zone-boundary point k = (0.5, 0.5, −0.5)", "conduction_bottom_at": "zone-boundary point k = (0.5, 0.5, −0.5)", "least_direct_gap_eV": 1.5, "sizes_of_the_largest_moments_within_atomic_spheres_μB": {"Co": 3.16, "F": 0.14}}, "structure": {"cell": {"a": 12.493, "b": 7.421, "c": 7.645, "beta": 124.88}, "sites": [["Cs", "4i", 0.3931, 0, 0.6238], ["Sr", "2a", 0, 0, 0], ["Co", "2c", 0, 0, 0.5], ["Co", "4e", 0.25, 0.25, 0], ["F", "4i", 0.1012, 0, 0.3708], ["F", "4i", 0.2397, 0, 0.0759], ["F", "8j", 0.1149, 0.207, 0.7015], ["F", "8j", 0.1198, 0.2929, 0.0399]], "relaxed_in": "r²SCAN+U (U = 2.3 eV on Co)", "starting_structure": "a calculated one from the Alexandria database"}, "ground_state": {"method": "r²SCAN+U", "program": "dft", "energy_above_hull_meV_per_atom": 14, "band_gap_eV": 0.54, "magnetic_order": "ferrimagnetic", "kind_of_order_is_decided_in_this_method": false}, "notes_on_the_results": {"notes": ["Both edges belong to the minority spin.", "The valence bands are as high at the zone-boundary point k = (0, 0, 0.5), to within 0.01 eV.", "The conduction bands are as low at the zone-boundary point k = (0.5, 0.5, 0), to within 0.01 eV.", "The remaining notes are on the crystal's structure and ground state.", "The crystal's relaxation moved far from the starting structure.", "The crystal's relaxation began in space group R-3m with 18 atoms in the primitive cell, and didn't keep that symmetry.", "The magnetic order is undecided, since the lowest states are too close to rank with confidence."]}, "run_times": {"this_property": ["HSE06 single point with band energies (18 atoms, 3×3×3 k-mesh, bands at 7 k-points, spin-polarised): 98 s on 16 vCPUs (Intel Xeon)."]}}